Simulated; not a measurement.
{"formula": "SrCdAsF", "space_group": "P4/nmm", "property": "orbital make-up of the electronic states", "method": {"name": "r²SCAN, with Löwdin's projections of the states", "program": "our DFT code", "known_error": "In our tests on 61 crystals, our DFT code and VASP agreed within 0.05 eV on a centre and 1 point on a share nine times in ten, but another choice of orbitals often changes a share by 10 to 60% of itself, and typically moves a centre by 0.1 eV, or by 0.3 for an early metal's d and 0.7 for a metal's p."}, "notes": ["Our DFT code projects the states on free atoms' orbitals, made orthogonal by Löwdin's method, and our own script averages over energy, so counts and shares are approximate.", "A shell's centre is the mean energy of the middle 80% of its filled states, over all its element's atoms, and its marks are the means around their 10% and 90% points. Its count includes its share of the bonds, so a formally empty shell has one too.", "What a shell has below the lowest energy that is counted, as in the 2s bands of N, O and F, is left out, so its count can be short.", "In our tests against measurement (in arXiv:1505.05245 and arXiv:2007.11150), r²SCAN put the d states of Zn and Cd 1.6 to 3.2 eV too high.", "Energies are from the valence-band top, and states are counted down to −12 eV, or −17 for Cd 4d and As 4s. A shell may have gaps between its marks, so its centre is a mean and needn't be a level. Weight in a distant band can pull a mark far out, and the centre too.", "The shares of the highest filled and the lowest empty state are means over any states that are degenerate with them. Those within 0.3 eV can differ, since a flatter band nearby can outweigh that state.", "The empty d shell of Sr is projected on for the shares, and not for the counts.", "The d shell of Sr is wide enough to take in part of the neighbours' states, so its weight in the filled states can be too high.", "The remaining notes are on the crystal's structure and ground state.", "The gap in r²SCAN is typically 20 to 30% too narrow, by our tests."], "caution": "Some of these results are doubtful; see the notes after them.", "values": {"filled_shells": {"Cd 4d": {"electrons_per_atom": 10.0, "centre_eV": -8.91, "lower_mark_eV": -9.6, "upper_mark_eV": -8.4}, "As 4s": {"electrons_per_atom": 1.8, "centre_eV": -10.39, "lower_mark_eV": -11.2, "upper_mark_eV": -6.3}, "As 4p": {"electrons_per_atom": 4.7, "centre_eV": -2.07, "lower_mark_eV": -4.8, "upper_mark_eV": -0.7}, "F 2p": {"electrons_per_atom": 5.8, "centre_eV": -6.04, "lower_mark_eV": -6.5, "upper_mark_eV": -5.6}}, "shares_within_0.3_eV_of_the_valence_band_top_percent": {"As 4p": 86, "Sr 4d": 7, "Cd 4d": 3, "F 2p": 1, "the rest": 3}, "shares_within_0.3_eV_of_the_conduction_band_bottom_percent": {"As 4p": 25, "As 4s": 20, "Sr 4d": 4, "F 2p": 1, "the rest": 50}, "shares_of_the_highest_filled_state_percent": {"As 4p": 88, "Sr 4d": 7, "Cd 4d": 4, "F 2p": 1, "the rest": 1}, "shares_of_the_lowest_empty_state_percent": {"As 4s": 23, "As 4p": 21, "Sr 4d": 1, "the rest": 55}}, "structure": {"origin_choice": 2, "cell": {"a": 4.29, "c": 9.2}, "sites": [["Sr", "2c", 0.25, 0.25, 0.358], ["Cd", "2a", 0.75, 0.25, 0], ["As", "2c", 0.25, 0.25, 0.8098], ["F", "2b", 0.75, 0.25, 0.5]], "relaxed_in": "r²SCAN", "starting_structure": "a calculated one, made by putting other elements into a structure from the Materials Project or the Crystallography Open Database and relaxing it with the learned potential PET-OMat"}, "ground_state": {"method": "r²SCAN", "program": "our DFT code", "energy_above_hull_meV_per_atom": 25, "magnetic_order": "none"}, "notes_on_the_results": {"notes": ["The rest of the states lies in shells that aren't named, such as most elements' outer s, or in no orbital, as between the atoms. At the conduction-band bottom it is so large that the named shells are a poor description. Most metals' empty p shells aren't projected on, so their neighbours' counts and shares take in part of that weight."]}, "run_times": {"this_property": ["Our DFT code, r²SCAN single point with density of states, 2 runs (8 atoms, 108 k-points, 1,014-point k-mesh for the density of states): 14 to 19 s each on 16 vCPUs (Intel Xeon).", "Of these, the runs added for the analysis of the shells (methods run: r²SCAN) used 3.7 vCPU-minutes.", "Of these, the runs added for the analysis of the band edges (methods run: r²SCAN) used 5.1 vCPU-minutes.", "A calculation may also rest on runs that weren't added for it."]}}